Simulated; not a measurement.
{"formula": "KCaMoF6", "space_group": "P-31c", "property": "orbital make-up of the electronic states", "method": {"name": "r²SCAN+U (U = 2.7 eV on Mo), with Löwdin's projections of the states", "program": "our DFT code", "known_error": "In our tests on eleven compounds of Cr to Ni, VASP's U, which acts on other orbitals than our DFT code's, gave the d states 1 to 9 points more of the valence edge, in one made the lowest empty state another band's, and moved the d states' centre up by up to 0.4 eV and the anion's p down by up to 0.6 in the five where those were compared, while another choice of orbitals often changes a share by 10 to 60% of itself."}, "notes": ["Our DFT code projects the states on free atoms' orbitals, made orthogonal by Löwdin's method, and our own script averages over energy, so counts and shares are approximate.", "A shell's centre is the mean energy of the middle 80% of its filled states, over all its element's atoms, and its marks are the means around their 10% and 90% points. Its count includes its share of the bonds, so a formally empty shell has one too.", "What a shell has below the lowest energy that is counted, as in the 2s bands of N, O and F, is left out, so its count can be short.", "Energies are from the valence-band top, and states are counted down to −12 eV, or −17 for K 3p. A shell may have gaps between its marks, so its centre is a mean and needn't be a level. Weight in a distant band can pull a mark far out, and the centre too.", "The U lowers the filled states of the shell that it acts on and raises the empty ones, so these figures depend on its size.", "The shares of the highest filled and the lowest empty state are means over any states that are degenerate with them. Those within 0.3 eV can differ, since a flatter band nearby can outweigh that state.", "The empty d shell of Ca is projected on for the shares, and not for the counts.", "The d shell of Ca is wide enough to take in part of the neighbours' states, so its weight in the filled states can be too high.", "The remaining notes are on the crystal's structure and ground state.", "The gap in r²SCAN+U may be too narrow, but a U on Mo or W can also open a gap in a crystal that is really a metal.", "r²SCAN+U can choose the wrong magnetic order, or give one to a crystal that really has none."], "caution": "Some of these results are doubtful; see the notes after them.", "values": {"filled_shells": {"K 3p": {"electrons_per_atom": 6.0, "centre_eV": -11.69, "lower_mark_eV": -11.7, "upper_mark_eV": -11.7}, "Mo 4d": {"electrons_per_atom": 3.8, "centre_eV": -2.35, "lower_mark_eV": -5.4, "upper_mark_eV": 0.0}, "F 2p": {"electrons_per_atom": 5.7, "centre_eV": -4.08, "lower_mark_eV": -5.2, "upper_mark_eV": -3.3}}, "shares_within_0.3_eV_of_the_valence_band_top_percent": {"Mo 4d": 68, "F 2p": 29, "the rest": 2}, "shares_within_0.3_eV_of_the_conduction_band_bottom_percent": {"Mo 4d": 2, "Ca 3d": 2, "F 2p": 1, "the rest": 95}, "shares_of_the_highest_filled_state_percent": {"Mo 4d": 67, "F 2p": 31, "the rest": 2}, "shares_of_the_lowest_empty_state_percent": {"Ca 3d": 2, "the rest": 98}, "other_spins_edge_below_the_valence_band_top_eV": 3.16, "other_spins_edge_above_the_conduction_band_bottom_eV": 0.21, "top_and_bottom_have_opposite_spins": false}, "structure": {"cell": {"a": 5.871, "c": 10.627}, "sites": [["K", "2b", 0, 0, 0], ["Ca", "2c", "1/3", "2/3", 0.25], ["Mo", "2d", "2/3", "1/3", 0.25], ["F", "12i", 0.0243, 0.377, 0.6471]], "relaxed_in": "r²SCAN+U (U = 2.7 eV on Mo)", "starting_structure": "a calculated one from the Alexandria database"}, "ground_state": {"method": "r²SCAN+U", "program": "our DFT code", "energy_above_hull_meV_per_atom": 43, "magnetic_order": "ferromagnetic", "kind_of_order_is_decided_in_this_method": false}, "notes_on_the_results": {"notes": ["The highest energy at which K 3p holds most of the states is −11.67 eV, and the next band begins 6.05 eV above that.", "The rest of the states lies in shells that aren't named, such as most elements' outer s, or in no orbital, as between the atoms. At the conduction-band bottom it is so large that the named shells are a poor description. Most metals' empty p shells aren't projected on, so their neighbours' counts and shares take in part of that weight.", "The remaining notes are on the crystal's structure and ground state.", "The magnetic order is undecided, since the lowest states are too close to rank with confidence.", "The gap depends on the order: in r²SCAN+U and on the same k-points, another state, with opposed spins and no net moment, has a gap that is 0.12 eV wider."]}, "run_times": {"this_property": ["Our DFT code, r²SCAN+U single point with density of states, 2 runs (18 atoms, 75 k-points, 726-point k-mesh for the density of states, spin-polarised): 45 to 59 s each on 16 vCPUs (Intel Xeon).", "Of these, the runs added for the analysis of the shells (methods run: r²SCAN+U) used 12 vCPU-minutes.", "Of these, the runs added for the analysis of the band edges (methods run: r²SCAN+U) used 16 vCPU-minutes.", "A calculation may also rest on runs that weren't added for it."]}}